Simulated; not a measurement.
{"material": "amorphous SiO₂/largely crystalline HfO₂ with an oxide layer of 75% Ca and 25% V", "family": "dipole layers between amorphous silica and largely crystalline hafnia", "design": {"dopant": "Ca", "codopant": "V", "share": 25}, "added_cations_1e14_per_cm2": {"Ca": 5.44, "V": 1.81}, "method": "Learned potentials made this structure. NEP89 quenched the two films, and PET-MAD relaxed them, and then, with every mass set to 25 u, melted the middle of the stack at 5000 K, held it at 3200 K for 4.5 ps, cooled it to 1400 K in 9 ps and then to 100 K, and relaxed it. r²SCAN at 500 eV (PAW, Γ point, dipole correction) then relaxed it for up to 12 steps, towards 0.12 eV/Å. Atoms tagged 0 stayed where the potentials put them, and those tagged 2 moved as one body. The undoped stacks' and crystalline oxides' values were calculated beforehand in the DFT code, with the same PAW files. A threshold shift is the vacuum step of a blank, which is the same stack with a layer of HfO₂, less this stack's.", "check_against_measurements": "This method missed its check: for six elements, differences between mean shifts were 0.32 V off, where 0.25 was allowed and predicting no change gives 0.44. That supports a large change's direction, and not its size. The other quantities are unchecked. No measured shift was compared for Ca. No measured shift was compared for V.", "limits": "There is no silicon channel, gate metal or fixed charge, and the layer was put at the interface by hand. The potentials have no explicit long-range electrostatics. PET-MAD's energies favour large dipoles more than r²SCAN's do, so it probably exaggerates differences between layers. The slab's free faces can set its gap. The melt's height is fixed by an assumed volume for each oxide, which the added thickness mostly repeats.", "note": "This is one small glass. Its step scatters from glass to glass by 0.6 to 1.2 V, depending on the layer, so only the mean of many is a prediction. A state's shares are as the DFT code divides it among the atoms, and another division would give other shares.", "zero_of_the_shifts": "The blank only adds HfO₂ to HfO₂, which should shift nothing, yet its vacuum step lies 0.26 ± 0.05 V from that of the stack with no layer, for an unknown cause. So the zero of these shifts is unsure by about that much, and those from the blank were mostly more negative than the measured ones.", "threshold_shift_of_all_cells_V": {"mean": -0.585, "standard_error": 0.078, "cells": 127, "mean_from_the_stack_with_no_layer": -0.326}, "r2SCAN": {"vacuum_step_hafnia_less_silica_eV": -1.153, "slab_gap_eV": 2.519, "highest_filled_state_shares": {"Si": 0.01, "O": 0.95, "Hf": 0.03, "Ca": 0.01, "V": 0.01}, "lowest_empty_state_shares": {"Si": 0.01, "O": 0.23, "Hf": 0.01, "Ca": 0.0, "V": 0.75}, "threshold_shift_V": -0.869, "largest_force_left_eV_per_angstrom": 0.297, "dopants": {"Ca": {"effective_coordination_number": 5.2, "oxygen_bond_angstrom": 2.38, "share_of_its_oxygens_on_Si": 0.6, "share_of_its_oxygens_on_Hf": 0.5}, "V": {"effective_coordination_number": 3.68, "oxygen_bond_angstrom": 1.746, "share_of_its_oxygens_on_Si": 0.33, "share_of_its_oxygens_on_Hf": 0.56}}, "Si_O_Si_bridges": 40, "oxygens_on_one_Si": 17, "O_O_bonds": 0}, "structure_from_the_learned_potentials": {"cell_angstrom": [10.5, 10.5, 29.0], "elements": "Si O Si O Si O Si Si O O O Si O Si O O O Si O O O O Si O Si O O O O Si O O O O O O Si Si Si Si Si O O O O O Si O O O O O O O O O Si O O O Si Si O O O Si O Si O O Si Si O O Hf Hf O O Hf O Hf O O O O Hf Hf O Hf O Hf O O Hf O O O O O Hf O Hf O O O O Hf O O O O Hf O O Hf O O Hf Hf O O Hf O Hf Hf O Hf O O O Hf O O O Hf O O O O O O Hf Hf O Ca O Ca O O Ca V Ca O Ca O V O O O O O O Ca", "tags": "0101000011111101111111011001100100101110100001111000001000010100110100101212211221211221122211122111212111112212111122111222121212212212221212221111111111111111111", "positions_angstrom": [[3.743, 9.258, 7.541], [6.112, 4.011, 10.71], [0.996, 9.025, 6.699], [8.307, 2.247, 15.281], [5.669, 6.847, 7.707], [3.729, 0.395, 7.754], [1.188, 6.043, 6.38], [9.689, 3.949, 6.148], [10.437, 9.77, 12.432], [9.826, 1.505, 13.4], [5.595, 7.711, 11.602], [9.868, 2.392, 9.648], [1.742, 5.964, 14.843], [9.148, 6.44, 10.691], [6.398, 7.084, 9.132], [0.007, 1.619, 10.964], [5.901, 6.576, 16.237], [5.121, 1.166, 12.412], [0.362, 3.702, 9.621], [8.481, 0.226, 11.154], [8.401, 5.073, 15.196], [8.364, 5.29, 11.51], [3.985, 4.706, 6.501], [7.6, 3.416, 12.916], [5.798, 8.087, 15.73], [5.349, 4.508, 5.576], [6.988, 3.467, 7.409], [8.463, 2.957, 10.29], [6.246, 1.268, 11.23], [10.188, 5.199, 8.814], [9.614, 4.097, 7.776], [0.391, 3.176, 15.306], [8.946, 6.193, 9.099], [3.477, 3.138, 6.74], [0.246, 6.054, 10.477], [4.702, 2.614, 8.821], [7.605, 3.874, 11.345], [7.165, 0.448, 10.232], [4.681, 3.332, 10.328], [4.295, 1.884, 7.437], [9.891, 1.951, 14.979], [2.595, 9.152, 6.392], [4.532, 5.652, 7.752], [8.241, 4.316, 5.443], [0.747, 9.041, 8.31], [4.195, 2.367, 11.652], [0.993, 8.588, 12.407], [6.566, 9.498, 9.903], [1.596, 8.474, 10.865], [8.18, 1.117, 6.405], [0.695, 7.567, 6.033], [9.844, 1.242, 8.414], [0.072, 10.287, 6.211], [0.232, 5.026, 5.562], [2.042, 0.451, 9.932], [2.716, 5.594, 5.976], [6.854, 4.629, 6.258], [5.634, 1.477, 6.624], [7.288, 1.22, 8.816], [0.258, 7.166, 12.816], [9.772, 1.103, 6.763], [10.178, 9.89, 16.83], [5.046, 8.304, 7.204], [3.22, 8.6, 8.934], [8.252, 7.771, 10.978], [6.697, 7.983, 10.456], [6.85, 6.189, 6.768], [1.833, 9.464, 9.541], [0.929, 5.877, 7.991], [10.278, 2.436, 5.964], [9.753, 0.658, 12.032], [7.044, 1.832, 7.32], [0.247, 8.547, 16.159], [2.818, 2.955, 21.544], [1.632, 4.404, 16.307], [1.569, 6.447, 23.13], [5.672, 4.701, 23.554], [9.33, 8.097, 19.912], [1.947, 9.851, 19.467], [0.422, 4.698, 23.557], [1.569, 2.949, 23.13], [4.749, 3.256, 18.139], [8.067, 2.948, 21.545], [4.383, 1.129, 19.904], [7.115, 8.632, 14.982], [9.481, 8.197, 22.026], [6.819, 2.95, 23.131], [6.79, 0.578, 18.716], [0.093, 2.748, 19.359], [0.424, 8.198, 23.551], [4.231, 8.201, 22.026], [5.346, 9.951, 21.741], [9.308, 1.211, 19.959], [4.976, 4.75, 16.698], [8.494, 6.659, 17.946], [0.424, 1.2, 23.553], [8.066, 6.452, 21.544], [6.82, 3.739, 16.675], [10.212, 4.754, 19.9], [3.448, 6.508, 19.252], [2.865, 4.703, 23.503], [8.516, 4.552, 17.354], [0.095, 6.446, 21.741], [3.174, 9.977, 18.033], [1.587, 7.641, 19.189], [1.319, 4.399, 12.652], [5.165, 9.837, 18.798], [4.073, 8.376, 19.918], [0.097, 2.95, 21.74], [2.815, 9.949, 21.543], [6.766, 8.639, 19.411], [9.482, 4.697, 22.027], [1.698, 3.436, 18.186], [5.796, 4.439, 14.607], [8.419, 9.963, 19.216], [9.409, 2.889, 17.846], [8.116, 1.203, 23.502], [1.568, 9.948, 23.128], [7.142, 6.628, 19.486], [1.625, 1.377, 19.701], [0.208, 10.021, 18.38], [9.482, 1.2, 22.027], [5.673, 1.199, 23.556], [6.817, 6.45, 23.129], [3.266, 2.788, 19.327], [2.866, 8.2, 23.501], [10.407, 6.569, 18.985], [2.866, 1.201, 23.496], [2.985, 6.555, 12.304], [8.113, 4.701, 23.499], [4.231, 4.701, 22.027], [5.473, 9.23, 16.891], [8.117, 8.2, 23.503], [8.066, 9.951, 21.545], [4.117, 8.377, 12.788], [5.345, 2.95, 21.742], [2.816, 6.45, 21.544], [5.674, 8.202, 23.553], [3.664, 4.663, 20.025], [0.093, 9.948, 21.741], [4.485, 8.161, 14.714], [4.234, 1.2, 22.025], [6.82, 9.95, 23.132], [5.345, 6.452, 21.739], [2.536, 6.292, 9.942], [3.072, 6.024, 17.354], [1.993, 2.661, 11.087], [8.579, 9.758, 17.163], [4.328, 10.244, 12.282], [2.412, 7.979, 15.876], [7.319, 3.824, 14.651], [6.623, 2.659, 19.465], [0.089, 5.56, 17.236], [6.858, 0.398, 15.599], [3.439, 3.908, 15.821], [1.584, 5.923, 13.124], [3.42, 4.311, 10.246], [5.689, 1.327, 13.886], [5.38, 6.226, 18.758], [10.398, 0.668, 15.861], [7.55, 4.655, 19.151], [2.181, 8.799, 13.474], [8.843, 7.375, 15.623]]}, "structure_after_r2SCAN": {"cell_angstrom": [10.5, 10.5, 29.0], "elements": "Si O Si O Si O Si Si O O O Si O Si O O O Si O O O O Si O Si O O O O Si O O O O O O Si Si Si Si Si O O O O O Si O O O O O O O O O Si O O O Si Si O O O Si O Si O O Si Si O O Hf Hf O O Hf O Hf O O O O Hf Hf O Hf O Hf O O Hf O O O O O Hf O Hf O O O O Hf O O O O Hf O O Hf O O Hf Hf O O Hf O Hf Hf O Hf O O O Hf O O O Hf O O O O O O Hf Hf O Ca O Ca O O Ca V Ca O Ca O V O O O O O O Ca", "tags": "0101000011111101111111011001100100101110100001111000001000010100110100101212211221211221122211122111212111112212111122111222121212212212221212221111111111111111111", "positions_angstrom": [[3.743, 9.258, 7.541], [6.02, 4.12, 10.587], [0.996, 9.025, 6.699], [7.899, 1.79, 14.921], [5.669, 6.847, 7.707], [3.729, 0.395, 7.754], [1.188, 6.043, 6.38], [9.689, 3.949, 6.148], [10.248, 9.683, 11.77], [9.812, 1.165, 13.315], [5.279, 7.796, 11.434], [9.793, 2.482, 9.54], [0.943, 5.909, 14.383], [9.117, 6.487, 10.752], [6.398, 7.084, 9.132], [-0.183, 1.685, 10.871], [5.342, 6.138, 15.752], [4.875, 1.229, 12.323], [0.381, 3.713, 9.562], [8.154, 0.372, 11.223], [7.829, 4.649, 14.743], [8.328, 5.284, 11.537], [3.985, 4.706, 6.501], [7.458, 3.106, 12.557], [5.421, 7.673, 15.284], [5.349, 4.508, 5.576], [6.988, 3.467, 7.409], [8.385, 3.138, 10.018], [5.837, 1.177, 11.016], [10.188, 5.199, 8.814], [9.614, 4.097, 7.776], [-0.165, 3.029, 15.053], [8.946, 6.193, 9.099], [3.477, 3.138, 6.74], [0.237, 5.986, 10.489], [4.702, 2.614, 8.821], [7.532, 3.916, 11.163], [6.954, 0.442, 10.172], [4.599, 3.392, 10.28], [4.295, 1.884, 7.437], [9.501, 1.686, 14.825], [2.595, 9.152, 6.392], [4.532, 5.652, 7.752], [8.241, 4.316, 5.443], [0.747, 9.041, 8.31], [4.052, 2.516, 11.644], [0.68, 8.494, 12.184], [6.467, 9.475, 9.791], [1.693, 8.384, 10.826], [8.18, 1.117, 6.405], [0.695, 7.567, 6.033], [9.844, 1.242, 8.414], [0.072, 10.287, 6.211], [0.232, 5.026, 5.562], [2.014, 0.41, 9.963], [2.716, 5.594, 5.976], [6.854, 4.629, 6.258], [5.634, 1.477, 6.624], [7.288, 1.22, 8.816], [-0.295, 7.175, 12.428], [9.772, 1.103, 6.763], [9.675, 9.606, 16.46], [5.046, 8.304, 7.204], [3.22, 8.6, 8.934], [8.07, 7.747, 10.999], [6.55, 7.999, 10.44], [6.85, 6.189, 6.768], [1.83, 9.436, 9.524], [0.929, 5.877, 7.991], [10.278, 2.436, 5.964], [9.588, 0.637, 11.848], [7.044, 1.832, 7.32], [-0.296, 8.336, 15.643], [2.127, 2.691, 21.008], [1.077, 4.328, 15.851], [0.878, 6.183, 22.595], [4.982, 4.437, 23.019], [8.605, 7.805, 19.399], [1.432, 9.561, 18.922], [-0.268, 4.434, 23.021], [0.879, 2.685, 22.595], [4.04, 2.943, 17.508], [7.377, 2.684, 21.009], [3.654, 0.783, 19.323], [6.784, 8.158, 14.602], [8.79, 7.933, 21.491], [6.129, 2.685, 22.595], [6.14, 0.303, 18.053], [-0.57, 2.517, 18.814], [-0.266, 7.934, 23.015], [3.541, 7.937, 21.49], [4.656, 9.687, 21.205], [8.648, 0.952, 19.417], [4.362, 4.359, 16.017], [7.844, 6.425, 17.424], [-0.266, 0.936, 23.018], [7.376, 6.188, 21.008], [6.184, 3.296, 16.112], [9.46, 4.517, 19.359], [2.827, 6.232, 18.727], [2.175, 4.439, 22.967], [7.827, 4.373, 16.797], [-0.596, 6.182, 21.205], [2.549, 9.543, 17.35], [0.97, 7.321, 18.62], [1.03, 4.117, 12.398], [4.54, 9.522, 18.233], [3.319, 8.192, 19.402], [-0.593, 2.686, 21.204], [2.125, 9.684, 21.007], [6.106, 8.443, 18.991], [8.791, 4.433, 21.492], [1.046, 3.322, 17.73], [5.301, 4.115, 13.969], [7.774, 9.706, 18.727], [8.676, 2.703, 17.392], [7.426, 0.939, 22.966], [0.878, 9.684, 22.592], [6.527, 6.415, 18.967], [0.989, 1.105, 19.024], [-0.403, 9.547, 18.042], [8.792, 0.936, 21.491], [4.983, 0.935, 23.02], [6.127, 6.186, 22.594], [2.606, 2.524, 18.769], [2.176, 7.935, 22.965], [9.74, 6.338, 18.453], [2.175, 0.937, 22.96], [2.591, 6.394, 12.152], [7.423, 4.436, 22.963], [3.541, 4.437, 21.492], [5.022, 8.821, 16.417], [7.426, 7.936, 22.967], [7.375, 9.687, 21.009], [3.682, 8.406, 12.484], [4.655, 2.686, 21.206], [2.126, 6.186, 21.008], [4.984, 7.938, 23.018], [3.12, 4.384, 19.474], [-0.598, 9.684, 21.205], [4.104, 7.868, 14.275], [3.543, 0.935, 21.489], [6.129, 9.686, 22.596], [4.655, 6.188, 21.204], [2.558, 6.267, 9.786], [2.509, 5.721, 16.81], [1.915, 2.548, 10.93], [8.064, 9.588, 16.705], [4.024, 10.338, 12.396], [1.971, 7.909, 15.574], [6.713, 3.314, 14.194], [5.999, 2.402, 18.818], [-0.581, 5.386, 16.698], [6.439, 0.102, 15.44], [2.79, 3.718, 15.089], [1.097, 5.708, 12.653], [3.311, 4.309, 10.104], [5.559, 1.506, 13.741], [4.717, 6.257, 18.287], [10.107, 0.523, 15.808], [6.701, 4.451, 18.539], [1.742, 8.707, 13.353], [8.678, 6.896, 14.696]]}, "run_times": ["melt and quench of 2 cells with the learned potential PET-MAD, 64 runs (163 atoms): 2,409 to 5,309 s each on 4 vCPUs (AMD EPYC, Intel Xeon).", "r²SCAN relaxation, 127 runs (163 atoms): 123 to 1,104 s each on 16 vCPUs (AMD EPYC, Intel Xeon).", "HSE06 single point, 4 runs (163 atoms): 705 to 958 s each on 16 vCPUs (AMD EPYC, Intel Xeon)."]}